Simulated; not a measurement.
{"formula": "ZnMn10N8", "space_group": "C2/m", "property": "altermagnetism and spin splitting", "method": {"name": "r²SCAN", "program": "dft", "known_error": "Its classing of a given order agreed with a second analysis for all 137 antiferromagnets in our tests, so it is as sure as the calculated order and structure."}, "notes": ["These values belong to the calculated collinear order, which may well not be the real one, and another order would have others.", "The remaining notes are on the crystal's structure and ground state.", "r²SCAN can give a metal moments that are too large, or that the real one lacks, and can choose the wrong order.", "r²SCAN's large moments on Mn made several metals' volumes over 5% too large in our tests."], "structure": {"cell": {"a": 14.785, "b": 4.161, "c": 6.634, "beta": 106.56}, "sites": [["Zn", "2a", 0, 0, 0], ["Mn", "4i", 0.0936, 0, 0.458], ["Mn", "4i", 0.1821, 0, 0.9162], ["Mn", "4i", 0.2747, 0, 0.3565], ["Mn", "4i", 0.36, 0, 0.8105], ["Mn", "4i", 0.4556, 0, 0.2767], ["N", "4i", 0.0484, 0, 0.7207], ["N", "4i", 0.1392, 0, 0.1986], ["N", "4i", 0.3203, 0, 0.0803], ["N", "4i", 0.4041, 0, 0.5483]], "relaxed_in": "r²SCAN", "starting_structure": "a calculated one from the Alexandria database"}, "values": {"is_altermagnet": false, "largest_spin_moment_within_a_sphere_μB": 3.32}, "ground_state": {"method": "r²SCAN", "program": "dft", "energy_above_hull_meV_per_atom": 75, "magnetic_order": "antiferromagnetic"}, "notes_on_the_results": {"notes": ["In the calculated order, spins are opposed in all of the Mn2–Mn3 pairs at 2.85 Å and in all of the Mn3–Mn5 pairs at 2.87 Å. An element's sites are numbered as they come in the structure. The real crystal's pattern can be another.", "It isn't an altermagnet, since a translation takes one spin's atoms to the other's, which makes the two spins' bands the same at every k-point. None of the orders that were searched is one."]}}